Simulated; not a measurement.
{"formula": "Sc4MgSnC2", "space_group": "P-6m2", "property": "orbital make-up of the electronic states", "method": {"name": "r²SCAN, with Löwdin's projections of the states", "program": "our DFT code", "known_error": "In our tests on 61 crystals, our DFT code and VASP agreed within 0.05 eV on a centre and 1 point on a share nine times in ten, but another choice of orbitals often changes a share by 10 to 60% of itself, and typically moves a centre by 0.1 eV, or by 0.3 for an early metal's d and 0.7 for a metal's p."}, "notes": ["Our DFT code projects the states on free atoms' orbitals, made orthogonal by Löwdin's method, and our own script averages over energy, so counts and shares are approximate.", "A shell's centre is the mean energy of the middle 80% of its filled states, over all its element's atoms, and its marks are the means around their 10% and 90% points. Its count includes its share of the bonds, so a formally empty shell has one too.", "Energies are from the Fermi level, and states are counted down to −17 eV. A shell may have gaps between its marks, so its centre is a mean and needn't be a level. Weight in a distant band can pull a mark far out, and the centre too.", "Densities of states are of both spins, and are converged to about 5%, except beside narrow peaks and in dips. Those at the Fermi level are averaged over about 0.1 eV, so beside a steep edge they take in its tail.", "The rest of the states lies in shells that aren't named, such as most elements' outer s, or in no orbital, as between the atoms. Most metals' empty p shells aren't projected on, so their neighbours' counts and shares take in part of that weight.", "The d shell of Sc is wide enough to take in part of the neighbours' states, so its weight in the filled states and at the Fermi level can be too high.", "These states are calculated without spin–orbit coupling, which would split Sn 5p."], "caution": "The crystal's structure or ground state is in some doubt; see the notes after the results.", "structure": {"cell": {"a": 3.351, "c": 15.513}, "sites": [["Sc", "2g", 0, 0, 0.3393], ["Sc", "2h", "1/3", "2/3", 0.1826], ["Mg", "1a", 0, 0, 0], ["Sn", "1d", "1/3", "2/3", 0.5], ["C", "2i", "2/3", "1/3", 0.2609]], "relaxed_in": "r²SCAN", "starting_structure": "a calculated one from the Open Quantum Materials Database"}, "values": {"filled_shells": {"Sc 3d": {"electrons_per_atom": 1.7, "centre_eV": null, "lower_mark_eV": null, "upper_mark_eV": -0.4}, "Sn 5s": {"electrons_per_atom": 1.5, "centre_eV": -7.09, "lower_mark_eV": -9.4, "upper_mark_eV": -3.1}, "Sn 5p": {"electrons_per_atom": 2.9, "centre_eV": -2.44, "lower_mark_eV": null, "upper_mark_eV": -0.9}, "C 2p": {"electrons_per_atom": 3.5, "centre_eV": -2.24, "lower_mark_eV": -3.5, "upper_mark_eV": -1.4}}, "states_at_the_fermi_level_per_eV_per_atom": 0.37, "mean_states_per_eV_per_atom_in_ranges_from_the_fermi_level": {"−1.5 to 0 eV": 0.48, "−0.3 to 0 eV": 0.39, "0 to 0.3 eV": 0.39, "0 to 1.5 eV": 0.48}, "shares_at_the_fermi_level_percent": {"Sc 3d": 68, "Sn 5p": 10, "C 2p": 2, "Sn 5s": 1, "the rest": 19}, "states_at_the_fermi_level_per_eV_per_atom_of_its_element": {"Sc 3d": 0.51, "Sn 5s": 0.03, "Sn 5p": 0.29, "C 2p": 0.029}}, "ground_state": {"method": "r²SCAN", "program": "our DFT code", "energy_above_hull_meV_per_atom": 98, "magnetic_order": "antiferromagnetic"}, "notes_on_the_results": {"notes": ["Part of Sc 3d lies far down, among the s bands, which pull its lower mark down to −6.8 eV, and can pull its centre too, which comes out at −2.09 eV, so neither is given as a value.", "Part of Sn 5p lies far down, among the s bands, which pull its lower mark down to −6.4 eV, so that isn't given as a value.", "Within 1.5 eV of the Fermi level the density of states, per eV and atom and averaged over about 0.1 eV, is highest (1.41) at the lower end of that range. Within 1.5 eV of the Fermi level it is lowest (0.21) at −0.90 eV.", "The remaining notes are on the crystal's structure and ground state.", "Only some starts reach its moments, and DFT often gives such a metal moments that the real one lacks, so this one's may not be real."]}, "run_times": {"this_property": ["Our DFT code, r²SCAN single point with density of states (8 atoms, 432 k-points, 2,645-point k-mesh for the density of states, spin-polarised): 36 s on 16 vCPUs (AMD EPYC)."]}}